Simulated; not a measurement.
{"title": "the dangling bond of (*Si)₃Si• taking F from CHF₃, on Si(111), with one F on each top Si atom", "sort": "a dangling bond's halogenation", "process": "chemical etching, by neutral molecules or atoms in a vacuum, with no ions, light or solvent", "equation": "(*Si)₃Si• + CHF₃(g) → (*Si)₃SiF + CHF₂(g)", "notation": "A star marks an atom that is bound to the rest of the solid, a dot a dangling bond, and (g) one molecule or atom in the gas.", "surface": "Si(111), with one F on each top Si atom. On the reacting Si atom, F was taken off, which leaves a dangling bond.", "molecules": ["CHF₃, trifluoromethane"], "series": [{"series": "A dangling bond takes a halogen from a molecule (the surface: Si(111), with one F on each top Si atom; the site: 1; the atom's end groups: none; the atom's bonds to the solid: 3)", "what_changes": "the etchant", "here": "CHF₃"}, {"series": "A dangling bond takes a halogen from a molecule (the etchant: CHF₃; the atom's end groups: none; the atom's bonds to the solid: 3)", "what_changes": "the surface and its site", "here": "Si(111), with one F on each top Si atom; site 1; (*Si)₃Si"}], "method": {"slab": "The slab was cut from the bulk crystal, with 3 bilayers and an H-capped back. The lowest bilayer and its H are held. For this record DFT relaxed all but the 27 held atoms of the slab's 71 (Si₅₄H₉F₈), in a periodic cell of 11.53 by 11.53 Å at 120° (1.15 nm²) that is 27.5 Å high.", "dft": "Plane-wave PAW DFT, with a cutoff of 570 eV (around which the plane waves fade out), a 2×2 mesh of k-points shifted from Γ by 0.5 and 0.5 of a step, Gaussian smearing of 0.01 eV and a dipole correction. Each gas is one molecule in a box, at the same cutoff. Structures were converged on r²SCAN+rVV10's own forces, to 0.03 eV/Å unless a doubt says otherwise, by our optimiser, in which a learned potential only chooses the next point. Each energy is then a single point with a search for lower electronic states, magnetic ones included. The values in HSE06-D3(BJ), rev-vdW-DF2 and RPBE are such single points on r²SCAN+rVV10's structures, and not those methods' own minima or saddles. RPBE has no dispersion term, so can put a state that dispersion binds, as it does a large adsorbed molecule, far too high.", "search": "Paths were searched with the potential PET-MAD (PET-MAD-S 1.6, learned from r²SCAN without spin), with D3(BJ) added. From 1 choice of reacting atoms it relaxed 112 poses with the bonds half made, tried to climb from 16 of them to saddles, and drove the bonds from 10 other starts, and found 26 paths, repeats included. 5 of the lowest paths were then tried in DFT. The record gives one that runs downhill from the gas if there is one, and otherwise the lowest, preferring those without side reactions. Each saddle has a negative curvature in DFT, and was followed down on both sides. A lower path, or another reaction altogether, may exist. Any barrier between the gas and the path's start wasn't searched for in DFT. Beside those counts, a second search from 40 new starts, with another learned potential, offered DFT one further path. The lowest product was also sought by a second search, from new starts.", "clusters": "A value “on a cluster” is the slab's in HSE06-D3(BJ), plus the named method's less HSE06-D3(BJ)'s on CH10F3Si4, which is cut from each structure around the reacting atoms, with H on its 9 cut bonds. A gas is its own cluster. Those runs are the DFT code's, all-electron and scalar-relativistic, with the functionals in x2c-TZVPPall with added diffuse functions, and with no counterpoise correction. CCSD(T) is on restricted Hartree–Fock orbitals, with a frozen core and frozen natural orbitals, in x2c-TZVPPall, and MP2 adds the step to x2c-QZVPPall with diffuse functions, without extrapolating. Whatever the cluster leaves out, such as most of a molecule's binding by dispersion, stays the hybrid's. As a test of the cut, the change from r²SCAN+rVV10 to HSE06-D3(BJ) in the barrier differs by 0.03 eV between cluster and slab, or 3% of that value.", "zero_point_terms": "They are harmonic, from the vibrations of 9 atoms at and around the reacting bonds, with all the others held.", "warnings": "The optimiser's points go through the program's interface for dynamics, which can warn of a trajectory's energy whenever the search jumps to an unrelated structure. A real change of electronic state at a given structure shows against its single point, and is then listed as a doubt."}, "known_errors": ["For five abstractions of H from silanes and germane by H or Br atoms in the gas, whose measured activation energies are 0.03 to 0.22 eV, r²SCAN+rVV10 and HSE06-D3(BJ) gave no barrier, and CCSD(T) on r²SCAN+rVV10's paths was 67% too low, so all missed our mark.", "In a random 44 steps with a whole barrier, a harder search from another seed moved that by a mean 0.04 eV (3%), and lowered no highest saddle by over 0.05 eV, but in two it found only a barrier 0.3 or 0.5 eV (5 or 48%) higher. Of eight with a partial or stray path, it lowered one by 1.05 eV (75% of those barriers' mean). Of 11 with no barrier, it gave a saddle in one. ", "Energies are electronic ones, extrapolated to no smearing, with no zero-point, thermal or entropy terms and no spin–orbit coupling. They hold for this slab and coverage, and the slab's size wasn't varied for this case."], "doubts": ["Semilocal DFT spreads an unpaired electron too widely, which usually lowers a radical's barriers, and can remove them.", "The full, ordered layer is an idealised ending."], "reacting_bonds": {"mechanism_searched": "The reacting Si atom takes F from the molecule, whose rest leaves as a radical. Its taking H instead wasn't searched, and may be easier.", "site_and_mechanism": "directly", "bonds_to_form": ["Si46–F74"], "bonds_to_break": ["F74–C72"]}, "outcome": "One saddle was found on the path.", "values": [{"quantity": "barrier", "definition": "The energy of the saddle less that of the path's start.", "eV": {"r²SCAN+rVV10": 0.91, "CCSD(T) on a cluster": null, "HSE06-D3(BJ)": 1.16, "rev-vdW-DF2": 0.71, "RPBE": 0.82, "ωB97M-V on a cluster": 1.27}, "agreement": "The slab's 3 methods with dispersion span 0.45 eV, or 49% of r²SCAN+rVV10's value.", "zero_point_term_to_add_eV": {"r²SCAN+rVV10": -0.07}}, {"quantity": "saddle's energy from the gas", "definition": "The energy of the saddle less that of the reactants apart. It's negative where the saddle lies below the gas's level.", "eV": {"r²SCAN+rVV10": 0.68, "CCSD(T) on a cluster": null, "HSE06-D3(BJ)": 0.99, "rev-vdW-DF2": 0.53, "RPBE": 0.93, "ωB97M-V on a cluster": 1.1}, "agreement": "The slab's 3 methods with dispersion agree on the sign, and span 0.46 eV, or 68% of r²SCAN+rVV10's value. RPBE, without dispersion, has the same sign as r²SCAN+rVV10.", "zero_point_term_to_add_eV": {"r²SCAN+rVV10": -0.05}}, {"quantity": "reverse barrier", "definition": "The energy of the saddle less that of intermediate 1. Each method takes its own largest such value, among the sound states that it calculated, so in RPBE it's from the path's end to the saddle.", "eV": {"r²SCAN+rVV10": 1.16, "CCSD(T) on a cluster": null, "HSE06-D3(BJ)": 1.22, "rev-vdW-DF2": 0.88, "RPBE": 1.06, "ωB97M-V on a cluster": 1.43}, "agreement": "The slab's 3 methods with dispersion span 0.34 eV, or 29% of r²SCAN+rVV10's value.", "zero_point_term_to_add_eV": {"r²SCAN+rVV10": 0.0}}, {"quantity": "largest rise", "definition": "Each method's own largest rise from one state to a later one, between the reactants and the products, among the states that it calculated. In r²SCAN+rVV10 it's from the path's start to the saddle.", "eV": {"r²SCAN+rVV10": 0.91, "CCSD(T) on a cluster": null, "HSE06-D3(BJ)": 1.16, "rev-vdW-DF2": 0.71, "RPBE": 0.93, "ωB97M-V on a cluster": 1.27}, "agreement": "The slab's 3 methods with dispersion span 0.45 eV, or 49% of r²SCAN+rVV10's value.", "zero_point_term_to_add_eV": {"r²SCAN+rVV10": -0.07}}, {"quantity": "adsorption energy", "definition": "The energy of the path's start less that of the reactants apart. It's negative where the gas binds, before it reacts. Only places near the reacting sites were searched.", "eV": {"r²SCAN+rVV10": -0.23, "CCSD(T) on a cluster": -0.16, "HSE06-D3(BJ)": -0.17, "rev-vdW-DF2": -0.18, "RPBE": 0.11, "ωB97M-V on a cluster": -0.17}, "agreement": "The slab's 3 methods with dispersion agree on the sign, and span 0.06 eV, or 26% of r²SCAN+rVV10's value. RPBE, without dispersion, has the opposite sign to r²SCAN+rVV10.", "zero_point_term_to_add_eV": {"r²SCAN+rVV10": 0.02}}, {"quantity": "reaction energy", "definition": "The energy of the products apart less that of the reactants apart. It's negative where the step releases energy. The surface after was relaxed from this path's end, and may not be in its lowest form.", "eV": {"r²SCAN+rVV10": -0.29, "CCSD(T) on a cluster": -0.21, "HSE06-D3(BJ)": -0.12, "rev-vdW-DF2": -0.21, "RPBE": -0.19, "ωB97M-V on a cluster": -0.22}, "agreement": "The slab's 3 methods with dispersion agree on the sign, and span 0.17 eV, or 59% of r²SCAN+rVV10's value. RPBE, without dispersion, has the same sign as r²SCAN+rVV10.", "zero_point_term_to_add_eV": {"r²SCAN+rVV10": -0.09}}, {"quantity": "reaction energy before anything leaves", "definition": "The energy of the path's end less that of the reactants apart.", "eV": {"CCSD(T) on a cluster": -0.32, "HSE06-D3(BJ)": -0.23, "rev-vdW-DF2": -0.33, "RPBE": -0.13, "ωB97M-V on a cluster": -0.33}, "zero_point_term_to_add_eV": {"r²SCAN+rVV10": -0.07}}, {"quantity": "desorption energy of what leaves", "definition": "The energy of the products apart less that of the path's end. It includes the surface's relaxation afterwards, and no barrier to it was searched for.", "eV": {"CCSD(T) on a cluster": 0.11, "HSE06-D3(BJ)": 0.11, "rev-vdW-DF2": 0.12, "RPBE": -0.07, "ωB97M-V on a cluster": 0.11}, "zero_point_term_to_add_eV": {"r²SCAN+rVV10": -0.02}}], "rate_constants": {"about": "log₁₀ of rates in s⁻¹ over one saddle at one site, by harmonic transition-state theory. Each takes its method's energies, and r²SCAN+rVV10's quantum vibrations of the atoms that the zero-point terms cover, with those under 50 cm⁻¹ raised to that. The spread is that of the methods with dispersion. It isn't the whole error, since tunnelling, other paths, anharmonic motion and the other atoms' entropy are left out. None is given where a barrier is too low for the theory, or from a molecule that the method binds by under 3kT. They haven't been checked against measurements, and aren't rates of growth or etching.", "tables": [{"of": "From the gas over the saddle. It's for a free site and an ideal gas at 1 Torr, and holds while adsorbed molecules mostly desorb again. None is given where they would mostly fill the site.", "rates": [{"celsius": 25, "log10_per_second": {"r²SCAN+rVV10": -8.9, "HSE06-D3(BJ)": -14.1, "rev-vdW-DF2": -6.4, "RPBE": -13.1, "ωB97M-V on a cluster": -15.9}, "spread_in_decades": 9.5}, {"celsius": 250, "log10_per_second": {"r²SCAN+rVV10": -3.8, "HSE06-D3(BJ)": -6.7, "rev-vdW-DF2": -2.4, "RPBE": -6.2, "ωB97M-V on a cluster": -7.8}, "spread_in_decades": 5.4}, {"celsius": 600, "log10_per_second": {"r²SCAN+rVV10": -0.8, "HSE06-D3(BJ)": -2.6, "rev-vdW-DF2": 0.0, "RPBE": -2.3, "ωB97M-V on a cluster": -3.2}, "spread_in_decades": 3.2}]}, {"of": "From the path's start over the saddle. The molecule can desorb instead, so this doesn't rank gases by how readily they react.", "rates": [{"celsius": 25, "log10_per_second": {"r²SCAN+rVV10": -1.8, "HSE06-D3(BJ)": -6.0, "rev-vdW-DF2": 1.5, "RPBE": null, "ωB97M-V on a cluster": -7.9}, "spread_in_decades": 9.4}, {"celsius": 250, "log10_per_second": {"r²SCAN+rVV10": 4.5, "HSE06-D3(BJ)": 2.1, "rev-vdW-DF2": 6.4, "RPBE": null, "ωB97M-V on a cluster": 1.1}, "spread_in_decades": 5.3}]}, {"of": "Backwards from intermediate 1 over the saddle. The molecule can desorb instead, so this doesn't rank gases by how readily they react.", "rates": [{"celsius": 25, "log10_per_second": {"r²SCAN+rVV10": -7.3, "HSE06-D3(BJ)": -8.3, "rev-vdW-DF2": -2.6, "RPBE": null, "ωB97M-V on a cluster": -11.9}, "spread_in_decades": 9.3}, {"celsius": 250, "log10_per_second": {"r²SCAN+rVV10": 1.2, "HSE06-D3(BJ)": null, "rev-vdW-DF2": null, "RPBE": null, "ωB97M-V on a cluster": null}}]}]}, "notes": ["Where two minima follow each other on the path, the saddle between them wasn't located. They can differ in conformation or in bonding.", "A separate search over sites and conformers found no product of this equation alone that lies more than 0.05 eV below this path's.", "CCSD(T) on a cluster gave no energy for the saddle. Its T₁ diagnostic of 0.042 is too large for one reference to be trusted."], "states": {"about": "All of these are r²SCAN+rVV10's, unless a key names another method. An atom's number is its place in the cell, and a bonded neighbour is any atom within about 1.3 times the sum of the covalent radii, which at a saddle can be a mere contact. Energies count from the surface before the step, with any arriving gas far away. An imaginary wavenumber is from DFT's curvature along a direction that the optimiser's model gave, so its size is a lower limit. Stiff vibrations are the harmonic ones above 1300 cm⁻¹, of the atoms around the reacting bonds alone. Bader's charges are left out where their basins were doubtful, and on a slab with covalent bonds between like atoms, where their signs can mislead. Löwdin's are on another scale, and are too positive by the electrons that their orbitals miss, as their mean shows. Atoms' moments are Hirshfeld's. A slab's gap and edges are those of the whole thin slab at its k-points, surface states and underside included, so they aren't the material's own. Those points omit Γ, so they can overstate even the slab's gap, and serve only to compare states. Where a molecule has no bound empty level, its LUMO is a state of its box. The dipole is the whole cell's, and is positive where its positive end is on top.", "in_order": [{"state": "the surface before the step", "is": "a minimum", "bonded_neighbours_Å": {"Si46": "Si45 2.32, Si43 2.32, Si37 2.33"}, "loewdin_charges_e": {"Si46": 0.08, "mean of all atoms": 0.05}, "moments_muB": {"cell": 1.0, "Si46": 0.6}, "gap_eV": {"r²SCAN+rVV10": 1.18, "HSE06-D3(BJ)": 1.57}, "band_edges_from_the_vacuum_eV": {"r²SCAN+rVV10": {"highest_filled": -6.63, "lowest_empty": -5.45}, "HSE06-D3(BJ)": {"highest_filled": -6.97, "lowest_empty": -5.4}}, "dipole_e_Å": -1.08}, {"state": "the arriving gas", "is": "a molecule of CHF₃", "lengths_Å": {"F74–C72": 1.34}, "stiff_vibrations_per_cm": [1378, 1383, 3103], "bonded_neighbours_Å": {"C72": "H73 1.09, F75 1.34, F74 1.34, F76 1.34", "F74": "C72 1.34"}, "loewdin_charges_e": {"C72": 0.82, "F74": -0.25, "mean of all atoms": 0.06}, "homo_lumo_gap_eV": {"r²SCAN+rVV10": 9.86, "HSE06-D3(BJ)": 10.66}}, {"state": "the path's start", "is": "a minimum", "energy_eV": -0.23, "lengths_Å": {"Si46–F74": 3.08, "F74–C72": 1.36}, "stiff_vibrations_per_cm": [1375, 1378, 3129], "bonded_neighbours_Å": {"Si46": "Si43 2.32, Si37 2.32, Si45 2.32", "C72": "H73 1.09, F75 1.33, F76 1.33, F74 1.36", "F74": "C72 1.36"}, "loewdin_charges_e": {"Si46": 0.1, "C72": 0.81, "F74": -0.27, "mean of all atoms": 0.05}, "moments_muB": {"cell": 1.0, "Si46": 0.59}, "gap_eV": {"r²SCAN+rVV10": 1.2, "HSE06-D3(BJ)": 1.54}, "dipole_e_Å": -1.11}, {"state": "the saddle", "is": "a saddle", "energy_eV": 0.68, "lengths_Å": {"Si46–F74": 1.92, "F74–C72": 1.74}, "angles_deg": {"C72–F74–Si46": 161}, "imaginary_wavenumber_per_cm": 603, "stiff_vibrations_per_cm": [1391, 3203], "bonded_neighbours_Å": {"Si46": "F74 1.92, Si45 2.32, Si37 2.32, Si43 2.33", "C72": "H73 1.08, F75 1.29, F76 1.29, F74 1.74", "F74": "C72 1.74, Si46 1.92"}, "loewdin_charges_e": {"Si46": 0.34, "C72": 0.72, "F74": -0.4, "mean of all atoms": 0.05}, "moments_muB": {"cell": 1.0, "Si46": 0.31, "C72": 0.17}, "gap_eV": {"r²SCAN+rVV10": 0.28, "HSE06-D3(BJ)": 0.49}, "dipole_e_Å": -0.58}, {"state": "intermediate 1", "is": "a minimum", "energy_eV": -0.48, "lengths_Å": {"Si46–F74": 1.6, "F74–C72": 2.85}, "stiff_vibrations_per_cm": [1326, 3117], "bonded_neighbours_Å": {"Si46": "F74 1.60, Si43 2.34, Si45 2.35, Si37 2.35", "C72": "H73 1.09, F76 1.32, F75 1.32", "F74": "Si46 1.60"}, "loewdin_charges_e": {"Si46": 0.73, "C72": 0.44, "F74": -0.45, "mean of all atoms": 0.05}, "moments_muB": {"cell": 1.0, "C72": 0.63, "F76": 0.12, "F75": 0.12}, "gap_eV": {"r²SCAN+rVV10": 0.58, "HSE06-D3(BJ)": 1.37}, "dipole_e_Å": -1.14}, {"state": "the path's end", "is": "a minimum", "lengths_Å": {"Si46–F74": 1.6, "F74–C72": 3.32}, "stiff_vibrations_per_cm": [1320, 3107], "bonded_neighbours_Å": {"Si46": "F74 1.60, Si43 2.34, Si45 2.34, Si37 2.35", "C72": "H73 1.09, F75 1.33, F76 1.33", "F74": "Si46 1.60"}, "loewdin_charges_e": {"Si46": 0.73, "C72": 0.45, "F74": -0.45, "mean of all atoms": 0.05}, "moments_muB": {"cell": -1.0, "C72": -0.69, "F76": -0.12, "F75": -0.12}, "gap_eV": {"r²SCAN+rVV10": 0.24, "HSE06-D3(BJ)": 1.09}, "dipole_e_Å": -1.26}, {"state": "the surface after the step", "is": "a minimum", "lengths_Å": {"Si46–F74": 1.6}, "bonded_neighbours_Å": {"Si46": "F74 1.60, Si37 2.34, Si45 2.34, Si43 2.35", "F74": "Si46 1.60"}, "loewdin_charges_e": {"Si46": 0.73, "F74": -0.46, "mean of all atoms": 0.05}, "gap_eV": {"r²SCAN+rVV10": 1.29, "HSE06-D3(BJ)": 1.73}, "band_edges_from_the_vacuum_eV": {"r²SCAN+rVV10": {"highest_filled": -6.8, "lowest_empty": -5.51}, "HSE06-D3(BJ)": {"highest_filled": -7.18, "lowest_empty": -5.45}}, "dipole_e_Å": -1.21}, {"state": "the leaving gas", "is": "a molecule of CHF₂", "stiff_vibrations_per_cm": [1325, 3103], "bonded_neighbours_Å": {"C72": "H73 1.09, F76 1.33, F75 1.33"}, "loewdin_charges_e": {"C72": 0.45, "mean of all atoms": 0.06}, "moments_muB": {"molecule": 1.0, "C72": 0.69, "F75": 0.12, "F76": 0.12}, "homo_lumo_gap_eV": {"r²SCAN+rVV10": 3.59, "HSE06-D3(BJ)": 4.52}}]}, "structures": {"about": "Positions in Å of the reacting groups and the atoms that hold them, with the vacuum along +z. The minima and saddles are r²SCAN+rVV10's. The slab is periodic in its plane, so two bonded atoms may be printed a cell apart.", "the path's start": "Si37 5.76 5.54 13.80; Si43 1.92 5.55 13.77; Si45 3.84 2.22 13.80; Si46 3.83 4.44 14.48; C72 5.97 3.26 18.18; H73 6.83 2.71 17.83; F74 5.20 3.65 17.12; F75 6.33 4.36 18.83; F76 5.20 2.52 18.98", "the saddle": "Si37 5.76 5.54 13.76; Si43 1.96 5.52 13.79; Si45 3.85 2.23 13.76; Si46 3.88 4.42 14.54; C72 5.20 3.77 17.84; H73 5.99 3.15 17.43; F74 4.32 4.18 16.40; F75 5.52 4.93 18.30; F76 4.29 3.18 18.55", "the path's end": "Si37 5.76 5.55 13.78; Si43 1.92 5.55 13.76; Si45 3.84 2.22 13.77; Si46 3.84 4.44 14.53; C72 5.78 3.32 18.56; H73 6.63 2.83 18.07; F74 3.82 4.45 16.13; F75 5.70 4.63 18.33; F76 4.61 2.72 18.34"}, "run_times": ["r²SCAN+rVV10 relaxation, with the learned potential PET-MAD choosing the steps, 9 runs (71 to 76 atoms): 44 to 525 s each on 16 vCPUs (AMD EPYC, Intel Xeon, Intel Xeon 6975P-C).", "r²SCAN+rVV10 single point, with a search for lower electronic states, 13 runs (71 to 76 atoms): 79 to 413 s each on 16 vCPUs (AMD EPYC, Intel Xeon).", "search for the step's paths with the learned potential PET-MAD and D3(BJ) (76 atoms): 691 s on 16 vCPUs (AMD EPYC).", "starts for a second search with the learned potential PET-MAD and D3(BJ) (76 atoms): 184 s on 8 vCPUs (AMD EPYC).", "searches for saddles and their ends with a learned potential, and not DFT (76 atoms): 32 s on one shared H100.", "single points on a second search's paths with the learned potential PET-MAD and D3(BJ) (76 atoms): 70 s on 4 vCPUs (Intel Xeon).", "r²SCAN+rVV10 relaxation of a molecule in the DFT code, with the learned potential PET-MAD choosing the steps, 3 runs (4 to 5 atoms): 20 to 162 s each on 8 vCPUs (AMD EPYC, Intel Xeon).", "r²SCAN+rVV10 single point of a molecule in the DFT code, with a search for lower electronic states, 3 runs (4 to 5 atoms): 22 to 93 s each on 8 vCPUs (AMD EPYC, Intel Xeon).", "r²SCAN+rVV10 search for saddles and their ends in the DFT code, with the learned potential PET-MAD choosing the steps (76 atoms): 4,648 s on 16 vCPUs (AMD EPYC).", "search for the lowest product with the learned potential PET-MAD and D3(BJ) (76 atoms): 86 s on 16 vCPUs (Intel Xeon).", "first guesses at the step's saddles with the learned potential PET-MAD and D3(BJ) (76 atoms): 222 s on 16 vCPUs (AMD EPYC).", "relaxations with a learned potential, and not DFT (72 atoms): 12 s on one shared H100.", "checks of the proposed structures with the learned potential PET-MAD and D3(BJ) (76 atoms): 47 s on 8 vCPUs (AMD EPYC).", "rev-vdW-DF2 single point of a molecule in the DFT code, with a search for lower electronic states, 2 runs (4 to 5 atoms): 11 to 95 s each on 8 vCPUs (AMD EPYC, Intel Xeon).", "RPBE single point of a molecule in the DFT code, with a search for lower electronic states, 2 runs (4 to 5 atoms): 7 to 66 s each on 8 vCPUs (AMD EPYC, Intel Xeon).", "HSE06-D3(BJ) single point of a molecule in the DFT code, with a search for lower electronic states, 2 runs (4 to 5 atoms): 18 to 79 s each on 8 vCPUs (AMD EPYC, Intel Xeon).", "rev-vdW-DF2 single point, with a search for lower electronic states (71 atoms): 54 s on 16 vCPUs (AMD EPYC).", "RPBE single point, with a search for lower electronic states (71 atoms): 51 s on 16 vCPUs (AMD EPYC).", "HSE06-D3(BJ) single point, with a search for lower electronic states (71 atoms): 17 s on one H200.", "rev-vdW-DF2 single points on 5 structures in the DFT code, with a search for lower electronic states (76 atoms): 928 s on 16 vCPUs (Intel Xeon).", "RPBE single points on 5 structures in the DFT code, with a search for lower electronic states (76 atoms): 290 s on 16 vCPUs (AMD EPYC).", "HSE06-D3(BJ) single points on 5 structures in the DFT code, with a search for lower electronic states (76 atoms): 4,116 s on 16 vCPUs (Intel Xeon).", "r²SCAN+rVV10 force constants by finite differences in the DFT code, 6 runs (71 to 76 atoms): 252 to 3,719 s each on 16 vCPUs (AMD EPYC, Intel Xeon).", "r²SCAN+rVV10 force constants by finite differences in the DFT code, 2 runs (4 to 5 atoms): 59 to 566 s each on 8 vCPUs (AMD EPYC, Intel Xeon).", "single points of a molecule or a capped cluster in HSE06-D3(BJ), ωB97M-V, r²SCAN+rVV10, in a triple-zeta basis, in the DFT code, 8 runs (4 to 18 atoms): 8 to 83 s each on 8 vCPUs (AMD EPYC, Intel Xeon).", "CCSD(T) of a molecule or a capped cluster in a triple-zeta basis, with MP2 in a quadruple-zeta one, in the DFT code, 4 runs (4 to 14 atoms): 25 to 151 s each on 8 vCPUs (AMD EPYC, Intel Xeon).", "CCSD(T) of a molecule or a capped cluster in a triple-zeta basis, with MP2 in a quadruple-zeta one, in the DFT code, 4 runs (18 atoms): 124 to 712 s each on 16 vCPUs (AMD EPYC, Intel Xeon, Intel Xeon 6975P-C)."]}